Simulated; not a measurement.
{"formula": "AgInO2", "space_group": "R-3m", "property": "the gap and the moments in a hybrid functional", "method": {"name": "a hybrid functional, starting from the crystal as relaxed in r²SCAN", "program": "dft", "settings": {"hybrid": "r2SCANh"}, "run_in": "r²SCANh", "as_run": ["The DFT code calculated the crystal as relaxed in r²SCAN, with no atom moved, in r²SCANh, which has 10% exact exchange at every range, with the rest of exchange and correlation from r²SCAN."], "in_general": "Bands and any moments are made self-consistent in the hybrid from the ground state's magnetic order, with atoms held and without spin–orbit coupling. The less a crystal screens, the more exact exchange it needs. In our tests against 125 nonmagnetic solids' measured gaps, HSE06 was mostly nearer where PBE0 gave under 5 eV, which averaged 0.5 too wide. PBE0 was nearer above. Beyond 6.5 eV both fell short. The DFT code gives the levels and the moments, and our own scripts find the band edges among them."}, "notes": ["The DFT code calculated the crystal as relaxed in r²SCAN, with no atom moved, in r²SCANh, which has 10% exact exchange at every range, with the rest of exchange and correlation from r²SCAN."], "structure": {"cell": {"a": 3.284, "c": 18.951}, "sites": [["Ag", "3a", 0, 0, 0], ["In", "3b", 0, 0, 0.5], ["O", "6c", 0, 0, 0.11]], "relaxed_in": "r²SCAN", "starting_structure": "a measured one from the Crystallography Open Database"}, "values": {"band_gap_by_r²SCANh_in_eV": 1.46}, "notes_on_the_results": {"notes": ["Band gap (r²SCANh): 1.46 eV, indirect, from a point near k = (0.16, 0.42, 1) to Γ. The least direct gap is 2.31 eV, at Γ. r²SCAN's own gap is 0.73 eV, and its least direct gap is 1.51 eV. Here k is in the reciprocal axes of the conventional cell."]}, "run_times": {"this_calculation": ["r²SCANh single point (4 atoms, 256 k-points): 6 s on 16 vCPUs (AMD EPYC).", "r²SCANh single point with band energies (4 atoms, 256 k-points, bands at 3 k-points): 11 s on 16 vCPUs (Intel Xeon).", "Together these used 4.5 vCPU-minutes."]}}